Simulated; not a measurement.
{"formula": "Sc5Sn2Bi2", "space_group": "Cmce", "property": "plasma frequency and Fermi velocity", "method": {"name": "r²SCAN", "program": "The DFT code and BoltzTraP2 26.3.1", "known_error": "In our tests on 28 metals, its plasma frequencies missed the measured ones by 13% in the median and were mostly too high, most of all in the magnets Fe and FeSn, at 1.7 and 2.6 times the measured."}, "notes": ["BoltzTraP2 interpolated the bands from 620 irreducible k-points. The sums over the Fermi surface are at 300 K, without spin–orbit coupling. The plasma frequency is Drude's, unscreened. All electrons are taken to have one mean free path λ, which isn't calculated. Correlations that make electrons heavier are left out.", "These are the figures of the magnetic order that is given, and can change much with that order."], "caution": "The crystal's structure or ground state is in some doubt; see the notes after the results.", "structure": {"cell": {"a": 14.697, "b": 7.789, "c": 7.796}, "sites": [["Sc", "4a", 0, 0, 0], ["Sc", "16g", 0.1306, 0.1608, 0.3382], ["Sn", "8f", 0, 0.141, 0.6397], ["Bi", "8d", 0.2041, 0, 0]], "relaxed_in": "r²SCAN", "starting_structure": "a calculated one from the Alexandria database"}, "values": {"plasma_frequency_eV": 1.42, "rms_fermi_velocity_1e5_m_per_s": 1.81, "resistivity_times_mean_free_path_1e-16_ohm_m2": 51.9, "lowest_plasma_frequency_eV": 0.96, "highest_plasma_frequency_eV": 1.62, "resistivity_times_mean_free_path_along_best_axis_1e-16_ohm_m2": 42.4, "resistivity_times_mean_free_path_along_worst_axis_1e-16_ohm_m2": 84.2, "spin_polarisation_of_current_percent": 14}, "ground_state": {"method": "r²SCAN", "program": "dft", "energy_above_hull_meV_per_atom": 1, "magnetic_order": "ferromagnetic"}, "notes_on_the_results": {"notes": ["The plasma frequency is 1.62 eV along b, 1.59 along c and 0.96 along a, with a root mean square of 1.42.", "The resistivity times λ is 42.4 × 10⁻¹⁶ Ω m² along b, 44.7 along c and 84.2 along a, with a harmonic mean of 51.9.", "The mean plasma frequency is 1.07 eV for the majority spin and 0.93 eV for the minority spin, which add in squares. In these sums the two spins have 0.51 and 0.08 states per eV and atom, with root-mean-square velocities of 1.46 and 3.30 × 10⁵ m/s. With one relaxation time, the current's spin polarisation is 14%, in favour of the majority spin.", "The remaining notes are on the crystal's structure and ground state.", "DFT often gives a metal weak moments that the real one lacks, so this one's may not be real."]}, "run_times": {"this_property": ["r²SCAN single point with band energies, 7 runs (18 atoms, 200 k-points, spin-polarised): from 42 s (bands at 39 k-points) to 2.6 min (bands at 620 k-points) on 16 vCPUs (AMD EPYC), summing to 12 min.", "BoltzTraP2, band interpolation and Boltzmann transport, 4 runs (18 atoms, 17 bands): from 3 s (39 irreducible k-points) to 5 s (620 irreducible k-points) on 4 vCPUs (Intel Xeon), summing to 15 s.", "Together these used 3.2 vCPU-hours."]}}